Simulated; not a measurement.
{"formula": "Ba3MgSi2O8", "space_group": "P-3", "property": "surface energy and band edges", "of": {"face": "(0 1 -1 1)", "terminations": ["O, with O (out of MgO2) at 0.63 Å, Si at 1.08 Å, O at 1.37 Å, Ba at 1.47 Å, Ba (out of Ba2O) at 1.60 Å, O at 1.86 Å, MgO (out of MgO2) at 2.35 Å, 2 O at 2.54 Å, Si at 2.92 Å, BaO2 at 3.29 Å, Ba at 3.39 Å, BaO (out of BaO2) at 3.48 Å and Si at 3.86 Å beneath it as cut", "O (out of BaO2), with O (out of MgO2) at 1.21 Å, Si at 1.42 Å, BaO (out of Ba2O) at 1.91 Å, O at 2.25 Å, O at 2.64 Å, MgO (out of MgO2) at 2.88 Å, O at 3.13 Å, Si at 3.33 Å and O at 3.62 Å beneath it as cut"]}, "method": {"name": "r²SCAN on a slab", "program": "dft"}, "notes": ["The cut isn't flat, but goes round some atoms.", "The cut breaks 24.9 Ba–O (2.56 to 3.26 Å) and 3.7 Mg–O (2.11 to 2.17 Å) bonds per nm², for the two new faces together.", "The slab's two sides differ, so its energy and stress are their means, and any pair of numbers is in the order of the terminations.", "The slab is bare and stoichiometric. A learned potential (PET-OMat) chose its cut.", "The remaining notes are on the crystal's structure and ground state.", "The gap in r²SCAN is typically 20 to 30% too narrow, by our tests."], "caution": "Some of these results are doubtful; see the notes after them.", "values": {"mean_surface_energy_J_per_m2": null, "ionisation_energy_eV": null, "electron_affinity_eV": null}, "structure": {"cell": {"a": 9.727, "c": 7.284}, "sites": [["Ba", "1a", 0, 0, 0], ["Ba", "2d", "1/3", "2/3", 0.0085], ["Ba", "6g", 0.0021, 0.3341, 0.6811], ["Mg", "1b", 0, 0, 0.5], ["Mg", "2d", "1/3", "2/3", 0.5178], ["Si", "6g", 0.0093, 0.3379, 0.2427], ["O", "6g", 0.0013, 0.8254, 0.6756], ["O", "6g", 0.0514, 0.3572, 0.0275], ["O", "6g", 0.1562, 0.6656, 0.701], ["O", "6g", 0.1558, 0.4903, 0.3513]], "relaxed_in": "r²SCAN", "starting_structure": "a calculated one from the Materials Project", "slab": {"atoms": 126, "thickness_A": 16.5, "surface_cell": {"a": 9.73, "b": 12.15, "gamma": 113.6}}}, "ground_state": {"method": "r²SCAN", "program": "dft", "energy_above_hull_meV_per_atom": 3, "magnetic_order": "none"}, "notes_on_the_results": {"notes": ["Those differ slightly, which adds to the error of any difference between the runs, and can by itself fail a check.", "As cut, the slab has an electric field inside, from a polar cut or from charge that passes between its sides, and it wasn't relaxed. Another termination of this face needn't have one. Such a field tilts a slab's levels, and makes its energy depend on its thickness. So its figures are unreliable, and none is given as a value."], "on_the_method": {"known_error": "None applies, since it gives no value."}}, "run_times": {"this_property": ["The learned potential PET-OMat, first guess at the structure, which DFT may not use (42 atoms): 12 s on 4 vCPUs (Intel Xeon).", "The learned potential PET-OMat, screening and relaxations of candidate slabs, 6 runs: from 2.3 min (at most 128 atoms, 1 face) to 12 min (at most 200 atoms, 4 faces) on 16 vCPUs (AMD EPYC), summing to 34 min.", "r²SCAN relaxation in a fixed cell, 2 runs (6 k-points, cell with vacuum): 36 s (84 atoms, 6 steps) and 71 s (126 atoms, 7 steps) on 16 vCPUs (Intel Xeon).", "r²SCAN single point, 16 runs: from 13 s (42 atoms, 3×3×3 k-mesh) to 16 min (126 atoms, 30 k-points, cell with vacuum) on 16 vCPUs (Intel Xeon), summing to 57 min.", "r²SCAN single point (42 atoms, 24 k-points): 44 s on 4 vCPUs (Intel Xeon).", "r²SCAN single point with band energies (126 atoms, 9 k-points, bands at 17 k-points, cell with vacuum): 4.0 min on 16 vCPUs (Intel Xeon).", "r²SCAN single point with band energies, 2 runs (42 atoms, bands at 1 k-point): 25 s (9 k-points) and 28 s (12 k-points) on 4 vCPUs (Intel Xeon).", "r²SCAN single point (210 atoms, 4 k-points, cell with vacuum): 31 min on 16 vCPUs (Intel Xeon).", "r²SCAN single point (210 atoms, 25 k-points, cell with vacuum): 4.6 h on 32 vCPUs (Intel Xeon).", "HSE06 single point (42 atoms, 9 k-points): 22 s on 16 vCPUs (AMD EPYC).", "Together these used 183 vCPU-hours.", "These runs were for 5 cuts of its faces together."]}}